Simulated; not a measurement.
{"formula": "Ba2NiZn4", "space_group": "I4/mmm", "property": "electric field gradients and quadrupole couplings", "method": {"name": "r²SCAN", "program": "our DFT code", "known_error": "In our tests on 74 crystals, 83 quadrupole couplings of various elements lay typically 10% from the measured ones, and within 25% four times in five, though small ones can be far off."}, "notes": ["The gradients are for atoms at rest. Vzz is the tensor's principal value of largest size. A coupling is the size of eQVzz/h, for the isotope's tabulated quadrupole moment Q (Stone, IAEA, INDC(NDS)-0833, 2021). A site's number counts its element's sites in the structure's order.", "The gradient at Ni is less sure than the known error says. In our repeats of gradients over 0.3 × 10²¹ V/m² that passed our other checks, our DFT code's and VASP's sizes differed by over a quarter at 17 of 48 sites of Ni and 12 of 44 of Ir, against 4% of all others."], "caution": "Some of these results are doubtful; see the notes after them.", "values": {"sites": {"Ba": {"Vzz_1e21_V_per_m2": -4.8, "asymmetry": 0.0, "isotope": "137Ba", "quadrupole_coupling_size_MHz": 27.4, "highest_NQR_line_MHz": 13.7}, "Ni": {"Vzz_1e21_V_per_m2": 1.93, "asymmetry": 0.0, "isotope": "61Ni", "quadrupole_coupling_size_MHz": 7.58, "highest_NQR_line_MHz": 3.79}, "Zn1": {"Vzz_1e21_V_per_m2": -12.5, "asymmetry": 0.1, "Vzz_axis": "at right angles to c (towards a neighbouring Ni)", "isotope": "67Zn", "quadrupole_coupling_size_MHz": 36.9, "highest_NQR_line_MHz": 11.1}, "Zn2": {"Vzz_1e21_V_per_m2": -9.53, "asymmetry": 0.0, "Vzz_axis": "along c (towards a neighbouring Ni)", "isotope": "67Zn", "quadrupole_coupling_size_MHz": 28.1, "highest_NQR_line_MHz": 8.43}}}, "structure": {"cell": {"a": 4.707, "c": 17.059}, "sites": [["Ba", "4e", 0, 0, 0.3482], ["Ni", "2a", 0, 0, 0], ["Zn", "4c", 0, 0.5, 0], ["Zn", "4e", 0, 0, 0.1328]], "relaxed_in": "r²SCAN", "starting_structure": "a calculated one from the Alexandria database"}, "ground_state": {"method": "r²SCAN", "program": "our DFT code", "energy_above_hull_meV_per_atom": 86, "magnetic_order": "none"}, "notes_on_the_results": {"notes": ["At Ba and Ni, a coarser mesh of k-points may change the gradient by up to a quarter, or by 0.04 × 10²¹ V/m² where it is small."]}, "run_times": {"this_property": ["Our DFT code, r²SCAN single point with electric field gradients (7 atoms, 2,352 k-points): 16 s on 16 vCPUs (AMD EPYC).", "Our DFT code, r²SCAN single point with electric field gradients (7 atoms, 1,125 k-points): 21 s on 4 vCPUs (AMD EPYC).", "Together these used 5.7 vCPU-minutes."]}}